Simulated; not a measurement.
{"material": "amorphous Nb₀.₉Hf₀.₁O₂.₄₅ on 4H-SiC", "family": "amorphous insulators on GaN and silicon carbide", "design": {"channel": "4H-SiC", "host": "Nb", "guest": "Hf", "share": 0.1, "nitrogen": 0}, "what": "one periodic stack of amorphous Nb₀.₉Hf₀.₁O₂.₄₅ and 4H-SiC(0001), with two interfaces", "formula": "Hf3Nb24C120H24O78Si120", "method": "Quenched from the melt with the learned potential PET-MAD, and partly relaxed in r²SCAN with the channel's inner planes held. The barriers use this stack's line-up, HSE06 edges for the channel, and dielectric-dependent PBE0 edges for the vibrating glass. The channel is two mirrored halves, whose backs are capped with hydrogen and face each other across a gap.", "check_against_measurements": {"summary": "Barriers for holes were compared with 18 photoemission values from three groups, mostly of simple oxides on GaN. A change of insulator within one group's values was 0.63 eV off, against 1.03 eV for predicting no change, but among the metal oxides alone it was hardly better than predicting no change. Barriers for electrons failed the same check (1.6 eV off, no better than no change), and oxynitrides, the interface's own dipole and the other properties are unchecked.", "properties": {"barrier for holes": {"bar": "missed, with an error in a change of 0.63 eV, where 0.5 was allowed and predicting no change gives 1.03", "least_change_taken_as_resolved": "0.65 eV"}}, "failed": {"barrier for electrons": "an error in a change of 1.63 eV, against a bar of 0.50 and 1.60 for predicting no change"}}, "known_limit": "Against 12 measured cases on GaN and SiC, ten of this method's conduction edges were within about 0.8 eV, as often high as low. MgO's was about 3 eV too low, and that of an oxide of Al and Ti 1.5 eV too high. So a change in the barrier for electrons between insulators was no better than predicting none.", "caveats": ["By our own rule, a cell is partly crystallised if its cations' strongest Bragg peak is over half a perfect crystal's. Glassy ones have 0.15 to 0.4 of it, and some lie between.", "The hybrid's gaps of these glasses can miss those of real films by about 2 eV either way. Silica's is 9.9 eV against a measured 8.9 (Afanas'ev and Stesmans, 2000), and MgO's barriers on GaN are 2.3 eV for holes and 0.1 for electrons, against a measured 1.2 and 2.8 (Supardan and colleagues, 2019)."], "quench_ps": 13.8, "partly_crystallised": false, "strongest_bragg_peak_of_the_cations": 0.238, "barriers_ev": {"electrons": -0.708, "holes": 2.923}, "r2scan_gap_at_one_k_point_ev": 1.714, "largest_force_left_ev_angstrom": 0.077, "structure_from_learned_potential": {"lattice_angstrom": [[9.228, 5.328, 0.0], [-9.228, 5.328, 0.0], [0.0, 0.0, 47.225]], "sites_fractional": [["Si", 0.9989, 0.5043, 0.5766], ["Si", 0.1682, 0.836, 0.5799], ["Si", 0.0045, 0.0025, 0.5818], ["Si", 0.1587, 0.3398, 0.5839], ["Si", 0.3345, 0.6691, 0.5786], ["Si", 0.3307, 0.1702, 0.5799], ["Si", 0.5052, 0.5008, 0.5824], ["Si", 0.6654, 0.8384, 0.5816], ["Si", 0.496, 0.9992, 0.5805], ["Si", 0.6627, 0.3303, 0.5799], ["Si", 0.834, 0.6691, 0.5813], ["Si", 0.8309, 0.1691, 0.5809], ["C", 0.169, 0.6714, 0.5655], ["C", 0.3325, 0.0031, 0.5668], ["C", 0.1643, 0.1729, 0.5682], ["C", 0.3336, 0.4995, 0.5691], ["C", 0.5004, 0.8359, 0.5664], ["C", 0.4982, 0.3338, 0.5668], ["C", 0.6674, 0.6715, 0.5682], ["C", 0.8357, 0.0027, 0.5686], ["C", 0.6638, 0.1645, 0.567], ["C", 0.8288, 0.5011, 0.5663], ["C", 0.0007, 0.8347, 0.5676], ["C", 0.9958, 0.3338, 0.5666], ["Si", 0.1674, 0.6681, 0.5263], ["Si", 0.3334, 0.0006, 0.527], ["Si", 0.1659, 0.1684, 0.5278], ["Si", 0.3333, 0.4989, 0.5281], ["Si", 0.5004, 0.8338, 0.5269], ["Si", 0.4995, 0.3335, 0.5272], ["Si", 0.6666, 0.6676, 0.5278], ["Si", 0.834, 0.0004, 0.5278], ["Si", 0.6662, 0.1661, 0.5271], ["Si", 0.8318, 0.5002, 0.5268], ["Si", 0.9999, 0.8335, 0.5274], ["Si", 0.9992, 0.3324, 0.527], ["C", 0.1667, 0.5, 0.5138], ["C", 0.3333, 0.8333, 0.5138], ["C", 0.1667, 1.0, 0.5138], ["C", 0.3333, 0.3333, 0.5138], ["C", 0.5, 0.6667, 0.5138], ["C", 0.5, 0.1667, 0.5138], ["C", 0.6667, 0.5, 0.5138], ["C", 0.8333, 0.8333, 0.5138], ["C", 0.6667, 1.0, 0.5138], ["C", 0.8333, 0.3333, 0.5138], ["C", 0.0, 0.6667, 0.5138], ["C", 0.0, 0.1667, 0.5138], ["Si", 0.1667, 0.5, 0.4737], ["Si", 0.3333, 0.8333, 0.4737], ["Si", 0.1667, 1.0, 0.4737], ["Si", 0.3333, 0.3333, 0.4737], ["Si", 0.5, 0.6667, 0.4737], ["Si", 0.5, 0.1667, 0.4737], ["Si", 0.6667, 0.5, 0.4737], ["Si", 0.8333, 0.8333, 0.4737], ["Si", 0.6667, 1.0, 0.4737], ["Si", 0.8333, 0.3333, 0.4737], ["Si", 0.0, 0.6667, 0.4737], ["Si", 0.0, 0.1667, 0.4737], ["C", 0.1667, 0.6667, 0.4603], ["C", 0.3333, 0.0, 0.4603], ["C", 0.1667, 0.1667, 0.4603], ["C", 0.3333, 0.5, 0.4603], ["C", 0.5, 0.8333, 0.4603], ["C", 0.5, 0.3333, 0.4603], ["C", 0.6667, 0.6667, 0.4603], ["C", 0.8333, 0.0, 0.4603], ["C", 0.6667, 0.1667, 0.4603], ["C", 0.8333, 0.5, 0.4603], ["C", 0.0, 0.8333, 0.4603], ["C", 0.0, 0.3333, 0.4603], ["Si", 0.1667, 0.6667, 0.4203], ["Si", 0.3333, 0.0, 0.4203], ["Si", 0.1667, 0.1667, 0.4203], ["Si", 0.3333, 0.5, 0.4203], ["Si", 0.5, 0.8333, 0.4203], ["Si", 0.5, 0.3333, 0.4203], ["Si", 0.6667, 0.6667, 0.4203], ["Si", 0.8333, 0.0, 0.4203], ["Si", 0.6667, 0.1667, 0.4203], ["Si", 0.8333, 0.5, 0.4203], ["Si", 0.0, 0.8333, 0.4203], ["Si", 0.0, 0.3333, 0.4203], ["C", 1.0, 0.5, 0.4071], ["C", 0.1667, 0.8333, 0.4071], ["C", 0.0, 0.0, 0.4071], ["C", 0.1667, 0.3333, 0.4071], ["C", 0.3333, 0.6667, 0.4071], ["C", 0.3333, 0.1667, 0.4071], ["C", 0.5, 0.5, 0.4071], ["C", 0.6667, 0.8333, 0.4071], ["C", 0.5, 1.0, 0.4071], ["C", 0.6667, 0.3333, 0.4071], ["C", 0.8333, 0.6667, 0.4071], ["C", 0.8333, 0.1667, 0.4071], ["Si", 1.0, 0.5, 0.367], ["Si", 0.1667, 0.8333, 0.367], ["Si", 0.0, 0.0, 0.367], ["Si", 0.1667, 0.3333, 0.367], ["Si", 0.3333, 0.6667, 0.367], ["Si", 0.3333, 0.1667, 0.367], ["Si", 0.5, 0.5, 0.367], ["Si", 0.6667, 0.8333, 0.367], ["Si", 0.5, 1.0, 0.367], ["Si", 0.6667, 0.3333, 0.367], ["Si", 0.8333, 0.6667, 0.367], ["Si", 0.8333, 0.1667, 0.367], ["C", 0.1667, 0.6667, 0.3537], ["C", 0.3333, 0.0, 0.3537], ["C", 0.1667, 0.1667, 0.3537], ["C", 0.3333, 0.5, 0.3537], ["C", 0.5, 0.8333, 0.3537], ["C", 0.5, 0.3333, 0.3537], ["C", 0.6667, 0.6667, 0.3537], ["C", 0.8333, 0.0, 0.3537], ["C", 0.6667, 0.1667, 0.3537], ["C", 0.8333, 0.5, 0.3537], ["C", 0.0, 0.8333, 0.3537], ["C", 0.0, 0.3333, 0.3537], ["H", 0.1667, 0.6667, 0.331], ["H", 0.3333, 0.0, 0.331], ["H", 0.1667, 0.1667, 0.331], ["H", 0.3333, 0.5, 0.331], ["H", 0.5, 0.8333, 0.331], ["H", 0.5, 0.3333, 0.331], ["H", 0.6667, 0.6667, 0.331], ["H", 0.8333, 0.0, 0.331], ["H", 0.6667, 0.1667, 0.331], ["H", 0.8333, 0.5, 0.331], ["H", 0.0, 0.8333, 0.331], ["H", 0.0, 0.3333, 0.331], ["Si", 0.0038, 0.5068, 0.0004], ["Si", 0.17, 0.8402, 0.0001], ["Si", 0.0043, 0.005, 0.9996], ["Si", 0.1686, 0.3365, 0.9994], ["Si", 0.339, 0.6773, 0.9994], ["Si", 0.3397, 0.1747, 0.9995], ["Si", 0.5062, 0.5039, 0.9989], ["Si", 0.668, 0.8399, 0.9998], ["Si", 0.5049, 0.0076, 1.0], ["Si", 0.669, 0.337, 0.0003], ["Si", 0.8402, 0.6751, 0.9989], ["Si", 0.8317, 0.1713, 0.0018], ["C", 0.1704, 0.6719, 0.0131], ["C", 0.3373, 0.0066, 0.0129], ["C", 0.1709, 0.1723, 0.0128], ["C", 0.3368, 0.5057, 0.0114], ["C", 0.5028, 0.8398, 0.014], ["C", 0.5042, 0.3391, 0.0138], ["C", 0.6701, 0.6723, 0.0122], ["C", 0.8363, 0.0048, 0.013], ["C", 0.6671, 0.1719, 0.0147], ["C", 0.8362, 0.505, 0.0128], ["C", 0.0035, 0.8391, 0.0141], ["C", 0.0032, 0.3385, 0.013], ["Si", 0.1674, 0.6676, 0.0531], ["Si", 0.3341, 0.0013, 0.0529], ["Si", 0.1675, 0.1675, 0.053], ["Si", 0.3342, 0.501, 0.0525], ["Si", 0.5003, 0.8344, 0.0534], ["Si", 0.5007, 0.3342, 0.0533], ["Si", 0.6673, 0.6675, 0.0526], ["Si", 0.8336, 0.0002, 0.0531], ["Si", 0.6661, 0.1673, 0.0538], ["Si", 0.8337, 0.501, 0.053], ["Si", 0.0004, 0.8342, 0.0532], ["Si", 0.0008, 0.3343, 0.0533], ["C", 0.1667, 0.5, 0.0665], ["C", 0.3333, 0.8333, 0.0665], ["C", 0.1667, 1.0, 0.0665], ["C", 0.3333, 0.3333, 0.0665], ["C", 0.5, 0.6667, 0.0665], ["C", 0.5, 0.1667, 0.0665], ["C", 0.6667, 0.5, 0.0665], ["C", 0.8333, 0.8333, 0.0665], ["C", 0.6667, 1.0, 0.0665], ["C", 0.8333, 0.3333, 0.0665], ["C", 0.0, 0.6667, 0.0665], ["C", 0.0, 0.1667, 0.0665], ["Si", 0.1667, 0.5, 0.1066], ["Si", 0.3333, 0.8333, 0.1066], ["Si", 0.1667, 1.0, 0.1066], ["Si", 0.3333, 0.3333, 0.1066], ["Si", 0.5, 0.6667, 0.1066], ["Si", 0.5, 0.1667, 0.1066], ["Si", 0.6667, 0.5, 0.1066], ["Si", 0.8333, 0.8333, 0.1066], ["Si", 0.6667, 1.0, 0.1066], ["Si", 0.8333, 0.3333, 0.1066], ["Si", 0.0, 0.6667, 0.1066], ["Si", 0.0, 0.1667, 0.1066], ["C", 0.1667, 0.6667, 0.12], ["C", 0.3333, 0.0, 0.12], ["C", 0.1667, 0.1667, 0.12], ["C", 0.3333, 0.5, 0.12], ["C", 0.5, 0.8333, 0.12], ["C", 0.5, 0.3333, 0.12], ["C", 0.6667, 0.6667, 0.12], ["C", 0.8333, 0.0, 0.12], ["C", 0.6667, 0.1667, 0.12], ["C", 0.8333, 0.5, 0.12], ["C", 0.0, 0.8333, 0.12], ["C", 0.0, 0.3333, 0.12], ["Si", 0.1667, 0.6667, 0.16], ["Si", 0.3333, 0.0, 0.16], ["Si", 0.1667, 0.1667, 0.16], ["Si", 0.3333, 0.5, 0.16], ["Si", 0.5, 0.8333, 0.16], ["Si", 0.5, 0.3333, 0.16], ["Si", 0.6667, 0.6667, 0.16], ["Si", 0.8333, 0.0, 0.16], ["Si", 0.6667, 0.1667, 0.16], ["Si", 0.8333, 0.5, 0.16], ["Si", 0.0, 0.8333, 0.16], ["Si", 0.0, 0.3333, 0.16], ["C", 1.0, 0.5, 0.1732], ["C", 0.1667, 0.8333, 0.1732], ["C", 0.0, 0.0, 0.1732], ["C", 0.1667, 0.3333, 0.1732], ["C", 0.3333, 0.6667, 0.1732], ["C", 0.3333, 0.1667, 0.1732], ["C", 0.5, 0.5, 0.1732], ["C", 0.6667, 0.8333, 0.1732], ["C", 0.5, 1.0, 0.1732], ["C", 0.6667, 0.3333, 0.1732], ["C", 0.8333, 0.6667, 0.1732], ["C", 0.8333, 0.1667, 0.1732], ["Si", 1.0, 0.5, 0.2133], ["Si", 0.1667, 0.8333, 0.2133], ["Si", 0.0, 0.0, 0.2133], ["Si", 0.1667, 0.3333, 0.2133], ["Si", 0.3333, 0.6667, 0.2133], ["Si", 0.3333, 0.1667, 0.2133], ["Si", 0.5, 0.5, 0.2133], ["Si", 0.6667, 0.8333, 0.2133], ["Si", 0.5, 1.0, 0.2133], ["Si", 0.6667, 0.3333, 0.2133], ["Si", 0.8333, 0.6667, 0.2133], ["Si", 0.8333, 0.1667, 0.2133], ["C", 0.1667, 0.6667, 0.2266], ["C", 0.3333, 0.0, 0.2266], ["C", 0.1667, 0.1667, 0.2266], ["C", 0.3333, 0.5, 0.2266], ["C", 0.5, 0.8333, 0.2266], ["C", 0.5, 0.3333, 0.2266], ["C", 0.6667, 0.6667, 0.2266], ["C", 0.8333, 0.0, 0.2266], ["C", 0.6667, 0.1667, 0.2266], ["C", 0.8333, 0.5, 0.2266], ["C", 0.0, 0.8333, 0.2266], ["C", 0.0, 0.3333, 0.2266], ["H", 0.1667, 0.6667, 0.2493], ["H", 0.3333, 0.0, 0.2493], ["H", 0.1667, 0.1667, 0.2493], ["H", 0.3333, 0.5, 0.2493], ["H", 0.5, 0.8333, 0.2493], ["H", 0.5, 0.3333, 0.2493], ["H", 0.6667, 0.6667, 0.2493], ["H", 0.8333, 0.0, 0.2493], ["H", 0.6667, 0.1667, 0.2493], ["H", 0.8333, 0.5, 0.2493], ["H", 0.0, 0.8333, 0.2493], ["H", 0.0, 0.3333, 0.2493], ["Nb", 0.0129, 0.5223, 0.9259], ["O", 0.8349, 0.664, 0.616], ["O", 0.9414, 0.2954, 0.9256], ["O", 0.0298, 0.9992, 0.6163], ["O", 0.5052, 0.8375, 0.8176], ["Nb", 0.6714, 0.0165, 0.6411], ["O", 0.6407, 0.2209, 0.7604], ["O", 0.8596, 0.6895, 0.965], ["O", 0.5264, 0.7174, 0.9149], ["Nb", 0.6978, 0.4919, 0.6378], ["O", 0.0262, 0.6905, 0.915], ["O", 0.3742, 0.9565, 0.7714], ["O", 0.4019, 0.1735, 0.804], ["O", 0.3164, 0.3137, 0.9163], ["O", 0.8031, 0.1348, 0.7196], ["O", 0.356, 0.7055, 0.9648], ["O", 0.2434, 0.9173, 0.6646], ["O", 0.7662, 0.6546, 0.8647], ["O", 0.372, 0.1823, 0.6663], ["O", 0.3507, 0.0931, 0.8667], ["O", 0.9404, 0.1754, 0.7681], ["O", 0.8512, 0.8363, 0.9159], ["O", 0.6545, 0.3215, 0.6142], ["Nb", 0.4275, 0.1382, 0.7582], ["O", 0.236, 0.0879, 0.7463], ["O", 0.8122, 0.179, 0.9681], ["O", 0.9362, 0.5316, 0.8623], ["O", 0.1823, 0.8463, 0.6153], ["O", 0.6183, 0.3418, 0.8545], ["Nb", 0.9812, 0.2423, 0.8083], ["Nb", 0.0652, 0.0958, 0.7494], ["Nb", 0.136, 0.3227, 0.9246], ["O", 0.162, 0.3316, 0.9642], ["Nb", 0.9472, 0.8828, 0.8196], ["O", 0.2294, 0.7672, 0.8552], ["Nb", 0.9544, 0.1272, 0.6932], ["O", 0.0247, 0.423, 0.8223], ["O", 0.4778, 0.4531, 0.818], ["Hf", 0.4116, 0.793, 0.7822], ["O", 0.6456, 0.5024, 0.6715], ["Hf", 0.0204, 0.8525, 0.9413], ["O", 0.4869, 0.984, 0.6154], ["Hf", 0.6924, 0.9686, 0.8349], ["O", 0.6262, 0.5119, 0.9075], ["O", 0.6322, 0.1534, 0.6637], ["Nb", 0.5074, 0.8452, 0.9401], ["O", 0.9996, 0.2893, 0.6725], ["Nb", 0.737, 0.115, 0.7563], ["O", 0.9757, 0.7173, 0.8161], ["Nb", 0.431, 0.2713, 0.8366], ["Nb", 0.755, 0.4855, 0.8782], ["O", 0.5198, 0.0136, 0.9652], ["O", 0.053, 0.1726, 0.8962], ["O", 0.8147, 0.1645, 0.6164], ["O", 0.1049, 0.2395, 0.722], ["Nb", 0.3787, 0.9332, 0.8749], ["Nb", 0.0207, 0.4345, 0.6445], ["O", 0.6636, 0.3283, 0.9655], ["Nb", 0.7168, 0.2083, 0.9367], ["O", 0.863, 0.4454, 0.6544], ["O", 0.1722, 0.6137, 0.6602], ["Nb", 0.1585, 0.0928, 0.8802], ["Nb", 0.4831, 0.3379, 0.9369], ["O", 0.56, 0.0133, 0.8608], ["O", 0.3158, 0.1605, 0.6145], ["O", 0.0109, 0.5202, 0.6102], ["O", 0.168, 0.8437, 0.9661], ["O", 0.5127, 0.4887, 0.9644], ["O", 0.5456, 0.2196, 0.9196], ["O", 0.3598, 0.1975, 0.965], ["O", 0.1685, 0.9954, 0.9109], ["O", 0.7828, 0.9994, 0.669], ["O", 0.3781, 0.8722, 0.911], ["O", 0.406, 0.606, 0.7701], ["O", 0.0793, 0.0748, 0.6711], ["O", 0.3338, 0.6856, 0.6132], ["O", 0.9433, 0.1026, 0.8349], ["O", 0.1833, 0.3064, 0.7911], ["O", 0.7684, 0.1445, 0.805], ["O", 0.4521, 0.3466, 0.7598], ["Nb", 0.2976, 0.787, 0.6411], ["O", 0.1297, 0.3533, 0.6175], ["O", 0.0111, 0.5142, 0.9652], ["Nb", 0.4482, 0.0748, 0.6793], ["O", 0.4628, 0.884, 0.6648], ["O", 0.0121, 0.0045, 0.9654], ["O", 0.0436, 0.9406, 0.8559], ["Nb", 0.0818, 0.6315, 0.8301], ["Nb", 0.3812, 0.432, 0.7833], ["O", 0.1832, 0.5124, 0.9139], ["O", 0.0379, 0.9952, 0.7891], ["O", 0.5373, 0.4986, 0.6159], ["Nb", 0.1841, 0.0418, 0.6433], ["O", 0.2069, 0.6796, 0.7996], ["O", 0.8101, 0.4101, 0.9131], ["O", 0.2652, 0.2589, 0.8529], ["O", 0.6063, 0.9238, 0.7604], ["O", 0.6621, 0.8664, 0.616], ["Nb", 0.6926, 0.7322, 0.8955], ["O", 0.9355, 0.9663, 0.7257], ["O", 0.4582, 0.0965, 0.7182], ["O", 0.7612, 0.8368, 0.8148], ["O", 0.6503, 0.8454, 0.9654], ["O", 0.6607, 0.0331, 0.9205], ["O", 0.7046, 0.8689, 0.8697]]}, "structure_after_r2scan": {"lattice_angstrom": [[9.228, 5.328, 0.0], [-9.228, 5.328, 0.0], [0.0, 0.0, 47.225]], "sites_fractional": [["Si", 0.9998, 0.5021, 0.5778], ["Si", 0.1673, 0.8331, 0.5796], ["Si", 0.003, 0.9988, 0.581], ["Si", 0.1575, 0.3344, 0.5834], ["Si", 0.3337, 0.6673, 0.5784], ["Si", 0.3295, 0.1662, 0.5797], ["Si", 0.5033, 0.4983, 0.5819], ["Si", 0.6643, 0.8345, 0.5806], ["Si", 0.4977, 0.9983, 0.5798], ["Si", 0.662, 0.3278, 0.5796], ["Si", 0.8333, 0.6657, 0.5812], ["Si", 0.8306, 0.1666, 0.5804], ["C", 0.1677, 0.6686, 0.5658], ["C", 0.3323, 0.0004, 0.5669], ["C", 0.1639, 0.1696, 0.568], ["C", 0.3325, 0.4973, 0.5692], ["C", 0.4996, 0.8333, 0.5661], ["C", 0.497, 0.3312, 0.5669], ["C", 0.6667, 0.6683, 0.5681], ["C", 0.835, 0.0003, 0.5684], ["C", 0.6648, 0.1636, 0.5667], ["C", 0.8299, 0.4986, 0.5668], ["C", 0.9996, 0.8315, 0.5674], ["C", 0.9955, 0.3321, 0.5667], ["Si", 0.167, 0.6676, 0.5263], ["Si", 0.3333, 0.0001, 0.5269], ["Si", 0.166, 0.1678, 0.5276], ["Si", 0.3331, 0.4986, 0.5279], ["Si", 0.5001, 0.8334, 0.5267], ["Si", 0.4991, 0.3329, 0.5271], ["Si", 0.6666, 0.6669, 0.5276], ["Si", 0.834, 0.0002, 0.5275], ["Si", 0.6665, 0.1662, 0.5269], ["Si", 0.8323, 0.4996, 0.527], ["Si", 0.9997, 0.8327, 0.5272], ["Si", 0.9989, 0.3323, 0.527], ["C", 0.1667, 0.5, 0.5138], ["C", 0.3333, 0.8333, 0.5138], ["C", 0.1667, 1.0, 0.5138], ["C", 0.3333, 0.3333, 0.5138], ["C", 0.5, 0.6667, 0.5138], ["C", 0.5, 0.1667, 0.5138], ["C", 0.6667, 0.5, 0.5138], ["C", 0.8333, 0.8333, 0.5138], ["C", 0.6667, 1.0, 0.5138], ["C", 0.8333, 0.3333, 0.5138], ["C", 0.0, 0.6667, 0.5138], ["C", 0.0, 0.1667, 0.5138], ["Si", 0.1667, 0.5, 0.4737], ["Si", 0.3333, 0.8333, 0.4737], ["Si", 0.1667, 1.0, 0.4737], ["Si", 0.3333, 0.3333, 0.4737], ["Si", 0.5, 0.6667, 0.4737], ["Si", 0.5, 0.1667, 0.4737], ["Si", 0.6667, 0.5, 0.4737], ["Si", 0.8333, 0.8333, 0.4737], ["Si", 0.6667, 1.0, 0.4737], ["Si", 0.8333, 0.3333, 0.4737], ["Si", 0.0, 0.6667, 0.4737], ["Si", 0.0, 0.1667, 0.4737], ["C", 0.1667, 0.6667, 0.4603], ["C", 0.3333, 0.0, 0.4603], ["C", 0.1667, 0.1667, 0.4603], ["C", 0.3333, 0.5, 0.4603], ["C", 0.5, 0.8333, 0.4603], ["C", 0.5, 0.3333, 0.4603], ["C", 0.6667, 0.6667, 0.4603], ["C", 0.8333, 0.0, 0.4603], ["C", 0.6667, 0.1667, 0.4603], ["C", 0.8333, 0.5, 0.4603], ["C", 0.0, 0.8333, 0.4603], ["C", 0.0, 0.3333, 0.4603], ["Si", 0.1667, 0.6667, 0.4203], ["Si", 0.3333, 0.0, 0.4203], ["Si", 0.1667, 0.1667, 0.4203], ["Si", 0.3333, 0.5, 0.4203], ["Si", 0.5, 0.8333, 0.4203], ["Si", 0.5, 0.3333, 0.4203], ["Si", 0.6667, 0.6667, 0.4203], ["Si", 0.8333, 0.0, 0.4203], ["Si", 0.6667, 0.1667, 0.4203], ["Si", 0.8333, 0.5, 0.4203], ["Si", 0.0, 0.8333, 0.4203], ["Si", 0.0, 0.3333, 0.4203], ["C", 1.0, 0.5, 0.4071], ["C", 0.1667, 0.8333, 0.4071], ["C", 0.0, 0.0, 0.4071], ["C", 0.1667, 0.3333, 0.4071], ["C", 0.3333, 0.6667, 0.4071], ["C", 0.3333, 0.1667, 0.4071], ["C", 0.5, 0.5, 0.4071], ["C", 0.6667, 0.8333, 0.4071], ["C", 0.5, 1.0, 0.4071], ["C", 0.6667, 0.3333, 0.4071], ["C", 0.8333, 0.6667, 0.4071], ["C", 0.8333, 0.1667, 0.4071], ["Si", 1.0, 0.5, 0.367], ["Si", 0.1667, 0.8333, 0.367], ["Si", 0.0, 0.0, 0.367], ["Si", 0.1667, 0.3333, 0.367], ["Si", 0.3333, 0.6667, 0.367], ["Si", 0.3333, 0.1667, 0.367], ["Si", 0.5, 0.5, 0.367], ["Si", 0.6667, 0.8333, 0.367], ["Si", 0.5, 1.0, 0.367], ["Si", 0.6667, 0.3333, 0.367], ["Si", 0.8333, 0.6667, 0.367], ["Si", 0.8333, 0.1667, 0.367], ["C", 0.1667, 0.6667, 0.3537], ["C", 0.3333, 0.0, 0.3537], ["C", 0.1667, 0.1667, 0.3537], ["C", 0.3333, 0.5, 0.3537], ["C", 0.5, 0.8333, 0.3537], ["C", 0.5, 0.3333, 0.3537], ["C", 0.6667, 0.6667, 0.3537], ["C", 0.8333, 0.0, 0.3537], ["C", 0.6667, 0.1667, 0.3537], ["C", 0.8333, 0.5, 0.3537], ["C", 0.0, 0.8333, 0.3537], ["C", 0.0, 0.3333, 0.3537], ["H", 0.1667, 0.6667, 0.331], ["H", 0.3333, 0.0, 0.331], ["H", 0.1667, 0.1667, 0.331], ["H", 0.3333, 0.5, 0.331], ["H", 0.5, 0.8333, 0.331], ["H", 0.5, 0.3333, 0.331], ["H", 0.6667, 0.6667, 0.331], ["H", 0.8333, 0.0, 0.331], ["H", 0.6667, 0.1667, 0.331], ["H", 0.8333, 0.5, 0.331], ["H", 0.0, 0.8333, 0.331], ["H", 0.0, 0.3333, 0.331], ["Si", 0.0013, 0.5005, 0.0005], ["Si", 0.1678, 0.834, 0.0001], ["Si", 0.0021, 0.999, 0.9992], ["Si", 0.1654, 0.3303, 0.9996], ["Si", 0.3364, 0.6708, 0.9998], ["Si", 0.336, 0.1676, 0.0004], ["Si", 0.5037, 0.4973, 0.9989], ["Si", 0.6664, 0.8341, 0.0002], ["Si", 0.5031, 0.0016, 0.9999], ["Si", 0.6658, 0.3306, 0.0004], ["Si", 0.8369, 0.6685, 0.9991], ["Si", 0.8299, 0.1659, 0.002], ["C", 0.1681, 0.6665, 0.013], ["C", 0.3354, 0.0005, 0.0128], ["C", 0.1678, 0.1665, 0.0128], ["C", 0.3347, 0.5, 0.0112], ["C", 0.5011, 0.8346, 0.0139], ["C", 0.5015, 0.3332, 0.0139], ["C", 0.6679, 0.6666, 0.0121], ["C", 0.8351, 0.0, 0.0128], ["C", 0.6653, 0.1665, 0.0147], ["C", 0.8338, 0.4994, 0.0125], ["C", 0.0014, 0.8337, 0.0138], ["C", 0.0009, 0.3333, 0.0131], ["Si", 0.1668, 0.6666, 0.0532], ["Si", 0.3338, 0.0002, 0.053], ["Si", 0.1667, 0.1663, 0.053], ["Si", 0.3337, 0.4999, 0.0526], ["Si", 0.5001, 0.8337, 0.0534], ["Si", 0.5003, 0.3333, 0.0534], ["Si", 0.6668, 0.6665, 0.0527], ["Si", 0.8336, 0.9994, 0.0531], ["Si", 0.6656, 0.1663, 0.0538], ["Si", 0.8333, 0.4999, 0.053], ["Si", 0.0, 0.8334, 0.0532], ["Si", 0.0003, 0.3334, 0.0533], ["C", 0.1667, 0.5, 0.0665], ["C", 0.3333, 0.8333, 0.0665], ["C", 0.1667, 1.0, 0.0665], ["C", 0.3333, 0.3333, 0.0665], ["C", 0.5, 0.6667, 0.0665], ["C", 0.5, 0.1667, 0.0665], ["C", 0.6667, 0.5, 0.0665], ["C", 0.8333, 0.8333, 0.0665], ["C", 0.6667, 1.0, 0.0665], ["C", 0.8333, 0.3333, 0.0665], ["C", 0.0, 0.6667, 0.0665], ["C", 0.0, 0.1667, 0.0665], ["Si", 0.1667, 0.5, 0.1066], ["Si", 0.3333, 0.8333, 0.1066], ["Si", 0.1667, 1.0, 0.1066], ["Si", 0.3333, 0.3333, 0.1066], ["Si", 0.5, 0.6667, 0.1066], ["Si", 0.5, 0.1667, 0.1066], ["Si", 0.6667, 0.5, 0.1066], ["Si", 0.8333, 0.8333, 0.1066], ["Si", 0.6667, 1.0, 0.1066], ["Si", 0.8333, 0.3333, 0.1066], ["Si", 0.0, 0.6667, 0.1066], ["Si", 0.0, 0.1667, 0.1066], ["C", 0.1667, 0.6667, 0.12], ["C", 0.3333, 0.0, 0.12], ["C", 0.1667, 0.1667, 0.12], ["C", 0.3333, 0.5, 0.12], ["C", 0.5, 0.8333, 0.12], ["C", 0.5, 0.3333, 0.12], ["C", 0.6667, 0.6667, 0.12], ["C", 0.8333, 0.0, 0.12], ["C", 0.6667, 0.1667, 0.12], ["C", 0.8333, 0.5, 0.12], ["C", 0.0, 0.8333, 0.12], ["C", 0.0, 0.3333, 0.12], ["Si", 0.1667, 0.6667, 0.16], ["Si", 0.3333, 0.0, 0.16], ["Si", 0.1667, 0.1667, 0.16], ["Si", 0.3333, 0.5, 0.16], ["Si", 0.5, 0.8333, 0.16], ["Si", 0.5, 0.3333, 0.16], ["Si", 0.6667, 0.6667, 0.16], ["Si", 0.8333, 0.0, 0.16], ["Si", 0.6667, 0.1667, 0.16], ["Si", 0.8333, 0.5, 0.16], ["Si", 0.0, 0.8333, 0.16], ["Si", 0.0, 0.3333, 0.16], ["C", 1.0, 0.5, 0.1732], ["C", 0.1667, 0.8333, 0.1732], ["C", 0.0, 0.0, 0.1732], ["C", 0.1667, 0.3333, 0.1732], ["C", 0.3333, 0.6667, 0.1732], ["C", 0.3333, 0.1667, 0.1732], ["C", 0.5, 0.5, 0.1732], ["C", 0.6667, 0.8333, 0.1732], ["C", 0.5, 1.0, 0.1732], ["C", 0.6667, 0.3333, 0.1732], ["C", 0.8333, 0.6667, 0.1732], ["C", 0.8333, 0.1667, 0.1732], ["Si", 1.0, 0.5, 0.2133], ["Si", 0.1667, 0.8333, 0.2133], ["Si", 0.0, 0.0, 0.2133], ["Si", 0.1667, 0.3333, 0.2133], ["Si", 0.3333, 0.6667, 0.2133], ["Si", 0.3333, 0.1667, 0.2133], ["Si", 0.5, 0.5, 0.2133], ["Si", 0.6667, 0.8333, 0.2133], ["Si", 0.5, 1.0, 0.2133], ["Si", 0.6667, 0.3333, 0.2133], ["Si", 0.8333, 0.6667, 0.2133], ["Si", 0.8333, 0.1667, 0.2133], ["C", 0.1667, 0.6667, 0.2266], ["C", 0.3333, 0.0, 0.2266], ["C", 0.1667, 0.1667, 0.2266], ["C", 0.3333, 0.5, 0.2266], ["C", 0.5, 0.8333, 0.2266], ["C", 0.5, 0.3333, 0.2266], ["C", 0.6667, 0.6667, 0.2266], ["C", 0.8333, 0.0, 0.2266], ["C", 0.6667, 0.1667, 0.2266], ["C", 0.8333, 0.5, 0.2266], ["C", 0.0, 0.8333, 0.2266], ["C", 0.0, 0.3333, 0.2266], ["H", 0.1667, 0.6667, 0.2493], ["H", 0.3333, 0.0, 0.2493], ["H", 0.1667, 0.1667, 0.2493], ["H", 0.3333, 0.5, 0.2493], ["H", 0.5, 0.8333, 0.2493], ["H", 0.5, 0.3333, 0.2493], ["H", 0.6667, 0.6667, 0.2493], ["H", 0.8333, 0.0, 0.2493], ["H", 0.6667, 0.1667, 0.2493], ["H", 0.8333, 0.5, 0.2493], ["H", 0.0, 0.8333, 0.2493], ["H", 0.0, 0.3333, 0.2493], ["Nb", 0.0063, 0.4992, 0.9259], ["O", 0.8328, 0.6576, 0.6161], ["O", 0.9335, 0.2711, 0.9246], ["O", 0.025, 0.991, 0.6156], ["O", 0.4769, 0.7643, 0.8145], ["Nb", 0.6638, 0.0062, 0.6392], ["O", 0.605, 0.1464, 0.7614], ["O", 0.8525, 0.6782, 0.9649], ["O", 0.5286, 0.6973, 0.9171], ["Nb", 0.6884, 0.4855, 0.6366], ["O", 0.0182, 0.6665, 0.915], ["O", 0.3378, 0.884, 0.7704], ["O", 0.3812, 0.1108, 0.8034], ["O", 0.313, 0.3014, 0.9175], ["O", 0.7819, 0.0849, 0.7199], ["O", 0.3526, 0.6958, 0.9649], ["O", 0.226, 0.8906, 0.6649], ["O", 0.7624, 0.6157, 0.8648], ["O", 0.3605, 0.1548, 0.6664], ["O", 0.3237, 0.0346, 0.8641], ["O", 0.9048, 0.0922, 0.7685], ["O", 0.8506, 0.817, 0.9131], ["O", 0.6506, 0.3165, 0.6139], ["Nb", 0.3932, 0.0684, 0.7584], ["O", 0.1992, 0.0102, 0.7459], ["O", 0.8089, 0.1692, 0.968], ["O", 0.9137, 0.4738, 0.8629], ["O", 0.1781, 0.8398, 0.6153], ["O", 0.5951, 0.2985, 0.8546], ["Nb", 0.9496, 0.1748, 0.8079], ["Nb", 0.0288, 0.0202, 0.7477], ["Nb", 0.1266, 0.2971, 0.9249], ["O", 0.1543, 0.3189, 0.9643], ["Nb", 0.9193, 0.8124, 0.8197], ["O", 0.2049, 0.7019, 0.8545], ["Nb", 0.9378, 0.0886, 0.6916], ["O", 0.9905, 0.355, 0.822], ["O", 0.4468, 0.3879, 0.8152], ["Hf", 0.3797, 0.7219, 0.7796], ["O", 0.6448, 0.4917, 0.6712], ["Hf", 0.0136, 0.8356, 0.9418], ["O", 0.4993, 0.991, 0.6146], ["Hf", 0.6602, 0.8998, 0.8324], ["O", 0.6183, 0.486, 0.9075], ["O", 0.6204, 0.1288, 0.665], ["Nb", 0.5051, 0.8284, 0.9405], ["O", 0.9868, 0.259, 0.6734], ["Nb", 0.7057, 0.0461, 0.7557], ["O", 0.9507, 0.6483, 0.8159], ["Nb", 0.411, 0.2127, 0.8359], ["Nb", 0.7379, 0.4431, 0.8784], ["O", 0.5188, 0.0038, 0.9648], ["O", 0.0481, 0.1433, 0.896], ["O", 0.8146, 0.1604, 0.6165], ["O", 0.0788, 0.1789, 0.7238], ["Nb", 0.3508, 0.8752, 0.8733], ["Nb", 0.0069, 0.404, 0.6444], ["O", 0.6544, 0.3147, 0.9654], ["Nb", 0.7038, 0.1867, 0.9374], ["O", 0.8542, 0.42, 0.6537], ["O", 0.1602, 0.5817, 0.662], ["Nb", 0.1336, 0.0477, 0.8786], ["Nb", 0.4743, 0.3189, 0.9384], ["O", 0.5274, 0.9481, 0.8574], ["O", 0.3119, 0.1504, 0.6145], ["O", 0.0173, 0.5162, 0.6117], ["O", 0.1644, 0.8336, 0.9659], ["O", 0.5096, 0.4762, 0.9644], ["O", 0.5361, 0.2009, 0.9199], ["O", 0.3507, 0.1812, 0.9656], ["O", 0.1628, 0.9688, 0.91], ["O", 0.7692, 0.9751, 0.6678], ["O", 0.3661, 0.837, 0.91], ["O", 0.3705, 0.5345, 0.7673], ["O", 0.0665, 0.0449, 0.6703], ["O", 0.3311, 0.6815, 0.6132], ["O", 0.913, 0.0395, 0.835], ["O", 0.1487, 0.2382, 0.7912], ["O", 0.7369, 0.0771, 0.8037], ["O", 0.4114, 0.2731, 0.758], ["Nb", 0.2715, 0.7535, 0.6427], ["O", 0.1248, 0.3384, 0.6172], ["O", 0.006, 0.5007, 0.965], ["Nb", 0.4326, 0.0428, 0.6791], ["O", 0.4453, 0.8589, 0.6632], ["O", 0.0086, 0.9928, 0.9646], ["O", 0.022, 0.8882, 0.8546], ["Nb", 0.0572, 0.565, 0.8297], ["Nb", 0.3446, 0.3624, 0.7814], ["O", 0.1759, 0.4871, 0.9139], ["O", 0.0063, 0.9206, 0.7887], ["O", 0.5314, 0.4949, 0.6159], ["Nb", 0.1774, 0.0211, 0.6414], ["O", 0.1793, 0.6086, 0.799], ["O", 0.8002, 0.3868, 0.9143], ["O", 0.2494, 0.2112, 0.8524], ["O", 0.573, 0.854, 0.7572], ["O", 0.6592, 0.8577, 0.6152], ["Nb", 0.6832, 0.6954, 0.8965], ["O", 0.905, 0.9044, 0.7218], ["O", 0.4316, 0.0452, 0.7183], ["O", 0.7349, 0.7703, 0.8139], ["O", 0.6503, 0.837, 0.9655], ["O", 0.6506, 0.0145, 0.9197], ["O", 0.6718, 0.8063, 0.8677]]}, "definitions": "The barrier for holes is the channel's valence edge less the insulator's, and that for electrons is the insulator's conduction edge less the channel's. By our own rule, the glass's valence edge passes over one filled level for every 20 anions, which in oxides usually puts it 0.2 to 0.7 eV under the highest, and with nitrogen can put it further. Its conduction edge passes over up to as many empty levels that are spread over fewer than ten atoms.", "run_times": ["r²SCAN and HSE06 on the channel's crystal (8 atoms): 8 s on 16 vCPUs (Intel Xeon).", "melt, quench and vibrations of the glass with PET-MAD, 6 runs (100 atoms): 1,700 to 2,120 s each on 4 vCPUs (AMD EPYC).", "r²SCAN relaxation of the glass in the DFT code, 6 runs (100 atoms): 446 to 1,122 s each on 16 vCPUs (AMD EPYC, Intel Xeon).", "levels of the glass in the DFT code, once with HSE06 and twice with dielectric-dependent PBE0, 6 runs (100 atoms): 338 to 763 s each on 16 vCPUs (AMD EPYC, Intel Xeon).", "melt and quench of the insulator on the channel with PET-MAD, 10 runs (273 atoms): 1,154 to 2,070 s each on 16 vCPUs (AMD EPYC).", "r²SCAN relaxation of the stack in the DFT code, 10 runs (369 atoms): 329 to 672 s each on 16 vCPUs (AMD EPYC, Intel Xeon)."]}